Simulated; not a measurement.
{"series": "Selective deposition: Ru(acac)₃ [tris(acetylacetonato)ruthenium], after each inhibitor, on two surfaces. The first is bare Ru(0001), and the second is amorphous SiO₂ with 4.1 OH per nm²", "what_changes": "the inhibitor", "about": "These values are gathered from the members' own records, and the series may have further members that aren't given here. A pair of members is compared in the methods that have both. The methods disagree on it if two put it in opposite orders, each by more than any stated margin, and it's otherwise too close to tell if one is within that margin. Signs are counted likewise. A percentage is null where the mean size is within the margin. Agreement between methods doesn't show that they're right.", "quantities": [{"quantity": "the inhibitor's binding energy on the first clean surface less that on the second, in eV, which is negative where the first binds it more strongly", "methods_and_checks": ["Plane-wave PAW DFT, on periodic slabs. Learned potentials quenched any glass and proposed the poses and paths, and r²SCAN+rVV10 refined the lowest, so it gives the structures, bond lengths and charges. The other functionals' energies are single points on those structures, with hybrids only where the slab has a gap. A lower pose or path may exist, and only a few sorts of first reaction were searched. This method's transition states missed our check against measurements: r²SCAN+rVV10 put 18 of 19, mostly of small molecules on silicon and metals, lower against the gas than experiments do, and was off by 0.38 eV on average (76% of their mean size, or 3.7 decades in a rate at 250 °C), and rev-vdW-DF2 by 0.30 eV (59%). A second check judged r²SCAN+rVV10's mean errors by pass marks that we fixed beforehand. Its measurements are mostly of small molecules, and its desorptions mostly of weakly bound ones, near 200 K. The 55 free-energy barriers to desorption from metals were 22% off, mostly too high, which passes, but is no better than guessing one value for all (rev-vdW-DF2 was 30% off, mostly too low, and misses). Without Au and Ag r²SCAN+rVV10's error is 32%, which would miss. The 31 on bare oxides and graphite were 18% off, which passes (rev-vdW-DF2 was 29% off, and misses). The 20 prefactors of desorption were 1.5 decades off, mostly too high, which only just passes, but is no better than guessing one value for all. The 16 free-energy barriers to a first reaction on metals were 26% off, mostly too low, which misses (rev-vdW-DF2 was 26% off, mostly too low, and misses). The 14 free-energy barriers to a layer's decomposition on metals were 51% off, mostly too high, which misses, and is no better than guessing one value for all (rev-vdW-DF2 was 50% off, and misses). The worst was four times too high, in a perfect layer that left its fragments no free site, and 3 more layers gave no value. The 10 chances that a precursor reacts at a collision were 4.2 decades off, too high in 8, which misses, and is no better than guessing one value for all (rev-vdW-DF2 was 4.0 decades off, too high in 8, and misses). About half of those references are our estimates from the dose that saturates a face, whereas the calculation is for its best site. The 12 chances that H₂ or CH₄ reacts at a collision with a metal were 1.6 decades off, too high in 12, which passes (rev-vdW-DF2 was 1.0 decades off, too high in 10, and passes). The 43 full layers' densities were 27% off, which misses. On metals the outcome was right for 42 of 43 molecules that react on heating, and 18 of 27 that leave whole, which misses. Another 5 of its slowest cases hadn't ended. No rate was checked for a precursor of Mo, Ru or Hf, on a native oxide, or for any precursor on a layer. These are calculated steps on ideal slabs, and no forecast of whether or where a film grows, even where the methods agree. A rule that we built on such steps called 22 of 50 published cases of selective deposition rightly (44%), where always saying “no selectivity” gets 25."], "members": [{"member": "AcOH [acetic acid]", "r²SCAN+rVV10": -0.01, "rev-vdW-DF2": 0.13, "optB88-vdW": 0.24}, {"member": "SiMe₂(NMe₂)₂ [bis(dimethylamino)dimethylsilane]", "r²SCAN+rVV10": -0.78, "rev-vdW-DF2": -0.4, "optB88-vdW": -0.21}, {"member": "SiMe₃(NMe₂) [(dimethylamino)trimethylsilane]", "r²SCAN+rVV10": -0.37, "rev-vdW-DF2": -0.04, "optB88-vdW": 0.14}], "agreement": {"margin": 0.05, "all methods": {"on_each_member's_sign": {"agree": 1, "disagree": 1, "too_close_to_tell": 1}, "on_each_pair's_order": {"agree": 3, "disagree": 0}}, "rev-vdW-DF2 against r²SCAN+rVV10": {"on_each_member's_sign": {"agree": 1, "disagree": 0, "too_close_to_tell": 2}, "on_each_pair's_order": {"agree": 3, "disagree": 0}, "mean_difference": 0.283, "mean_absolute_difference_as_percent_of_the_mean_size": 73.3, "mean_absolute_difference_in_changes_between_members_as_percent_of_their_mean_size": 31.2}, "optB88-vdW against r²SCAN+rVV10": {"on_each_member's_sign": {"agree": 1, "disagree": 1, "too_close_to_tell": 1}, "on_each_pair's_order": {"agree": 3, "disagree": 0}, "mean_difference": 0.443, "mean_absolute_difference_as_percent_of_the_mean_size": 114.7, "mean_absolute_difference_in_changes_between_members_as_percent_of_their_mean_size": 41.6}}}]}